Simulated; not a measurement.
{"formula": "V2O5", "space_group": "P-1", "property": "infrared spectrum", "method": {"name": "r²SCAN, from the harmonic vibrations at Γ and the Born charges", "program": "dft", "known_error": "In our tests of r²SCAN on 200 measured infrared and Raman lines of 41 crystals, half of the frequencies were within 1.6% and nine in ten within 7%, soft ones worst, but no intensity was compared with a measurement."}, "notes": ["By symmetry, the optical modes are 21Ag, seen in Raman spectra alone; and 18Au, seen in infrared spectra alone.", "Only a few kinds of bond are examined in naming a mode's motion, so it may also stretch others.", "The lines are at their harmonic, transverse frequencies. Stability away from Γ wasn't calculated. Intensities are areas, averaged over directions and for a mole of the formula as it's written. A relative one has the largest as 100, and is null where symmetry forbids the line. Only the main shares of the kinetic energy are given.", "The remaining notes are on the crystal's structure and ground state.", "A crystal with this formula and space group has been made, but this one began from another, predicted structure, and needn't have the same arrangement of atoms.", "In our tests on thirteen oxides of pentavalent V, the gap in r²SCAN was from 13% narrower than the measured one to 30% wider, and more often wider."], "caution": "The crystal's structure or ground state is in some doubt; see the notes after the results.", "values": {"infrared_active_lines": 18, "strongest_line_cm-1": 259, "its_intensity_km_per_mol": 1843, "total_intensity_km_per_mol": 10929, "highest_polar_longitudinal_frequency_cm-1": 1038, "lines": [{"frequency_cm-1": 79, "symmetry": "Au", "relative_intensity": 35, "raman_active": false, "kinetic_energy": "V 55%, O 45%"}, {"frequency_cm-1": 105, "symmetry": "Ag", "relative_intensity": null, "raman_active": true, "kinetic_energy": "O 82%, V 18%"}, {"frequency_cm-1": 130, "symmetry": "Ag", "relative_intensity": null, "raman_active": true, "kinetic_energy": "O 60%, V 40%"}, {"frequency_cm-1": 140, "symmetry": "Ag", "relative_intensity": null, "raman_active": true, "kinetic_energy": "O 61%, V 39%"}, {"frequency_cm-1": 147, "symmetry": "Au", "relative_intensity": 35, "raman_active": false, "kinetic_energy": "V 64%, O 36%"}, {"frequency_cm-1": 157, "symmetry": "Ag", "relative_intensity": null, "raman_active": true, "kinetic_energy": "V 58%, O 42%"}, {"frequency_cm-1": 165, "symmetry": "Au", "relative_intensity": 58, "raman_active": false, "kinetic_energy": "O 83%, V 17%"}, {"frequency_cm-1": 178, "symmetry": "Ag", "relative_intensity": null, "raman_active": true, "kinetic_energy": "V 69%, O 31%"}, {"frequency_cm-1": 188, "symmetry": "Ag", "relative_intensity": null, "raman_active": true, "kinetic_energy": "O 83%, V 17%"}, {"frequency_cm-1": 217, "symmetry": "Au", "relative_intensity": 22, "raman_active": false, "kinetic_energy": "O 83%, V 17%"}, {"frequency_cm-1": 259, "symmetry": "Au", "relative_intensity": 100, "raman_active": false, "kinetic_energy": "O 66%, V 34%"}, {"frequency_cm-1": 268, "symmetry": "Ag", "relative_intensity": null, "raman_active": true, "kinetic_energy": "O 81%, V 19%"}, {"frequency_cm-1": 280, "symmetry": "Au", "relative_intensity": 2, "raman_active": false, "kinetic_energy": "O 84%, V 16%"}, {"frequency_cm-1": 306, "symmetry": "Ag", "relative_intensity": null, "raman_active": true, "kinetic_energy": "O 74%, V 26%"}, {"frequency_cm-1": 322, "symmetry": "Au", "relative_intensity": 14, "raman_active": false, "kinetic_energy": "O 86%"}, {"frequency_cm-1": 329, "symmetry": "Au", "relative_intensity": 22, "raman_active": false, "kinetic_energy": "O 81%, V 19%"}, {"frequency_cm-1": 335, "symmetry": "Ag", "relative_intensity": null, "raman_active": true, "kinetic_energy": "O 82%, V 18%"}, {"frequency_cm-1": 353, "symmetry": "Ag", "relative_intensity": null, "raman_active": true, "kinetic_energy": "O 59%, V 41%"}, {"frequency_cm-1": 379, "symmetry": "Ag", "relative_intensity": null, "raman_active": true, "kinetic_energy": "O 85%"}, {"frequency_cm-1": 386, "symmetry": "Au", "relative_intensity": 22, "raman_active": false, "kinetic_energy": "O 87%"}, {"frequency_cm-1": 405, "symmetry": "Au", "relative_intensity": 4, "raman_active": false, "kinetic_energy": "O 86%"}, {"frequency_cm-1": 420, "symmetry": "Ag", "relative_intensity": null, "raman_active": true, "kinetic_energy": "O 56%, V 44%"}, {"frequency_cm-1": 437, "symmetry": "Au", "relative_intensity": 24, "raman_active": false, "kinetic_energy": "O 79%, V 21%"}, {"frequency_cm-1": 450, "symmetry": "Ag", "relative_intensity": null, "raman_active": true, "kinetic_energy": "O 65%, V 35%", "motion": "stretches V–O"}, {"frequency_cm-1": 507, "symmetry": "Ag", "relative_intensity": null, "raman_active": true, "kinetic_energy": "O 70%, V 30%", "motion": "stretches V–O"}, {"frequency_cm-1": 512, "symmetry": "Ag", "relative_intensity": null, "raman_active": true, "kinetic_energy": "O 78%, V 22%", "motion": "stretches V–O"}, {"frequency_cm-1": 574, "symmetry": "Ag", "relative_intensity": null, "raman_active": true, "kinetic_energy": "O 80%, V 20%", "motion": "stretches V–O"}, {"frequency_cm-1": 587, "symmetry": "Au", "relative_intensity": 66, "raman_active": false, "kinetic_energy": "O 75%, V 25%", "motion": "stretches V–O"}, {"frequency_cm-1": 622, "symmetry": "Au", "relative_intensity": 20, "raman_active": false, "kinetic_energy": "O 86%", "motion": "stretches V–O"}, {"frequency_cm-1": 658, "symmetry": "Au", "relative_intensity": 22, "raman_active": false, "kinetic_energy": "O 76%, V 24%", "motion": "stretches V–O"}, {"frequency_cm-1": 701, "symmetry": "Au", "relative_intensity": 69, "raman_active": false, "kinetic_energy": "O 76%, V 24%", "motion": "stretches V–O"}, {"frequency_cm-1": 722, "symmetry": "Ag", "relative_intensity": null, "raman_active": true, "kinetic_energy": "O 85%, V 15%", "motion": "stretches V–O"}, {"frequency_cm-1": 731, "symmetry": "Au", "relative_intensity": 22, "raman_active": false, "kinetic_energy": "O 82%, V 18%", "motion": "stretches V–O"}, {"frequency_cm-1": 774, "symmetry": "Ag", "relative_intensity": null, "raman_active": true, "kinetic_energy": "O 87%", "motion": "stretches V–O"}, {"frequency_cm-1": 790, "symmetry": "Ag", "relative_intensity": null, "raman_active": true, "kinetic_energy": "O 86%", "motion": "stretches V–O"}, {"frequency_cm-1": 903, "symmetry": "Ag", "relative_intensity": null, "raman_active": true, "kinetic_energy": "O 75%, V 25%", "motion": "stretches V–O"}, {"frequency_cm-1": 911, "symmetry": "Au", "relative_intensity": 17, "raman_active": false, "kinetic_energy": "O 79%, V 21%", "motion": "stretches V–O"}, {"frequency_cm-1": 958, "symmetry": "Au", "relative_intensity": 39, "raman_active": false, "kinetic_energy": "O 78%, V 22%", "motion": "stretches V–O"}, {"frequency_cm-1": 979, "symmetry": "Ag", "relative_intensity": null, "raman_active": true, "kinetic_energy": "O 77%, V 23%", "motion": "stretches V–O"}]}, "structure": {"cell": {"a": 5.143, "b": 5.467, "c": 6.927, "alpha": 101.28, "beta": 93.96, "gamma": 89.91}, "sites": [["V", "2i", -0.0011, 0.4672, 0.3023], ["V", "2i", 0.2831, 0.1378, 0.0237], ["O", "2i", 0.0463, 0.8349, 0.8626], ["O", "2i", 0.1124, 0.3063, 0.7997], ["O", "2i", 0.2173, 0.5778, 0.522], ["O", "2i", 0.3458, 0.413, 0.1658], ["O", "2i", 0.4568, 0.9364, 0.1495]], "relaxed_in": "r²SCAN", "starting_structure": "a calculated one from the Open Quantum Materials Database"}, "ground_state": {"method": "r²SCAN", "program": "dft", "energy_above_hull_meV_per_atom": 100, "magnetic_order": "none"}, "notes_on_the_results": {"notes": ["The Born charges, as means over directions and each element's atoms, are 5.24 for V and −2.10 for O. A line's dipole needn't follow from the mean Born charges, since their principal values run from 2.18 to 8.95 for V and from −5.01 to −0.19 for O.", "The remaining notes are on the crystal's structure and ground state.", "The crystal lies 100 meV per atom above another structure of this formula, one from our own calculations in space group P4/n.", "Another structure of this formula, a measured one (COD 2020756) in space group Pmmn, lies 88 meV per atom below the crystal."]}, "run_times": {"this_property": ["r²SCAN DFPT Γ-point phonons, permittivity and Born charges with their ground state (14 atoms, 80 k-points, further k-points of its own for the field's response): 50 s on 16 vCPUs (Intel Xeon).", "r²SCAN DFPT Γ-point phonons with their ground state (14 atoms, 300 k-points): 1.9 min on 16 vCPUs (Intel Xeon).", "Together these used 43 vCPU-minutes."]}}